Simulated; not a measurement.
{"formula": "CsNa3P4O12·4H2O", "space_group": "Imm2", "property": "infrared spectrum", "method": {"name": "r²SCAN, from the harmonic vibrations at Γ and the Born charges", "program": "dft", "known_error": "In our tests of r²SCAN on 200 measured infrared and Raman lines of 41 crystals, half of the frequencies were within 1.6% and nine in ten within 7%, soft ones worst, but no intensity was compared with a measurement."}, "notes": ["By symmetry, the optical modes are 20A2, seen in Raman spectra alone; and 26A1 + 22B1 + 25B2, seen in both Raman and infrared spectra.", "Only a few kinds of bond are examined in naming a mode's motion, so it may also stretch others.", "The lines are at their harmonic, transverse frequencies. Stability away from Γ wasn't calculated. Intensities are areas, averaged over directions and for a mole of the formula as it's written. A relative one has the largest as 100, and is null where symmetry forbids the line. Brackets give the direction of the field that is absorbed. Only the main shares of the kinetic energy are given.", "Harmonic stretches of bonds to H lie several per cent above the real ones.", "The remaining notes are on the crystal's structure and ground state.", "The gap in r²SCAN is typically 20 to 30% too narrow, by our tests."], "caution": "Some of these results are doubtful; see the notes after them.", "structure": {"cell": {"a": 7.765, "b": 14.376, "c": 6.949}, "sites": [["Cs", "2a", 0, 0, -0.0099], ["Na", "2b", 0, 0.5, 0.3217], ["Na", "4d", 0, 0.2795, 0.2729], ["H", "8e", 0.0993, 0.2444, 0.9038], ["H", "8e", 0.0989, 0.3598, 0.6557], ["P", "8e", 0.1952, 0.1018, 0.5039], ["O", "4c", 0.2016, 0, 0.4043], ["O", "4d", 0, 0.1066, 0.5802], ["O", "4d", 0, 0.2147, 0.9626], ["O", "4d", 0, 0.3696, 0.5718], ["O", "8e", 0.1962, 0.3953, 0.1789], ["O", "8e", 0.2215, 0.169, 0.3429]], "relaxed_in": "r²SCAN", "starting_structure": "a measured one from the Crystallography Open Database"}, "values": {"infrared_active_lines": 73, "strongest_line_cm-1": 3648, "its_intensity_km_per_mol": 2800, "total_intensity_km_per_mol": 18479, "highest_polar_longitudinal_frequency_cm-1": 3672, "lines": [{"frequency_cm-1": 33, "symmetry": "B1 (∥ a)", "relative_intensity": 0, "raman_active": true, "kinetic_energy": "Cs 76%"}, {"frequency_cm-1": 51, "symmetry": "B2 (∥ b)", "relative_intensity": 1, "raman_active": true, "kinetic_energy": "Cs 72%, O 16%"}, {"frequency_cm-1": 70, "symmetry": "B1 (∥ a)", "relative_intensity": 0, "raman_active": true, "kinetic_energy": "O 72%, P 23%", "motion": "turns P₄O₁₂ groups"}, {"frequency_cm-1": 72, "symmetry": "A2", "relative_intensity": null, "raman_active": true, "kinetic_energy": "O 74%, P 26%", "motion": "bends P₄O₁₂ groups"}, {"frequency_cm-1": 72, "symmetry": "A1 (∥ c)", "relative_intensity": 0, "raman_active": true, "kinetic_energy": "Cs 74%"}, {"frequency_cm-1": 84, "symmetry": "B2 (∥ b)", "relative_intensity": 0, "raman_active": true, "kinetic_energy": "O 73%, P 20%", "motion": "turns P₄O₁₂ groups"}, {"frequency_cm-1": 106, "symmetry": "A2", "relative_intensity": null, "raman_active": true, "kinetic_energy": "O 68%, P 15%"}, {"frequency_cm-1": 107, "symmetry": "B2 (∥ b)", "relative_intensity": 0, "raman_active": true, "kinetic_energy": "O 72%, Na 19%", "motion": "shifts H₂O groups"}, {"frequency_cm-1": 122, "symmetry": "A1 (∥ c)", "relative_intensity": 0, "raman_active": true, "kinetic_energy": "O 84%"}, {"frequency_cm-1": 127, "symmetry": "A2", "relative_intensity": null, "raman_active": true, "kinetic_energy": "O 70%", "motion": "shifts H₂O groups"}, {"frequency_cm-1": 129, "symmetry": "B2 (∥ b)", "relative_intensity": 0, "raman_active": true, "kinetic_energy": "O 60%, Na 33%"}, {"frequency_cm-1": 132, "symmetry": "A1 (∥ c)", "relative_intensity": 0, "raman_active": true, "kinetic_energy": "O 86%"}, {"frequency_cm-1": 134, "symmetry": "B1 (∥ a)", "relative_intensity": 0, "raman_active": true, "kinetic_energy": "O 86%", "motion": "shifts H₂O groups"}, {"frequency_cm-1": 136, "symmetry": "A1 (∥ c)", "relative_intensity": 1, "raman_active": true, "kinetic_energy": "O 67%, Na 17%"}, {"frequency_cm-1": 148, "symmetry": "A2", "relative_intensity": null, "raman_active": true, "kinetic_energy": "O 87%", "motion": "shifts H₂O groups"}, {"frequency_cm-1": 150, "symmetry": "A1 (∥ c)", "relative_intensity": 1, "raman_active": true, "kinetic_energy": "Na 71%, O 26%"}, {"frequency_cm-1": 150, "symmetry": "B2 (∥ b)", "relative_intensity": 2, "raman_active": true, "kinetic_energy": "O 82%", "motion": "bends P₄O₁₂ groups"}, {"frequency_cm-1": 154, "symmetry": "A1 (∥ c)", "relative_intensity": 0, "raman_active": true, "kinetic_energy": "O 69%, Na 23%"}, {"frequency_cm-1": 169, "symmetry": "B1 (∥ a)", "relative_intensity": 0, "raman_active": true, "kinetic_energy": "O 50%, Na 46%"}, {"frequency_cm-1": 173, "symmetry": "B1 (∥ a)", "relative_intensity": 0, "raman_active": true, "kinetic_energy": "O 60%, Na 26%"}, {"frequency_cm-1": 177, "symmetry": "A2", "relative_intensity": null, "raman_active": true, "kinetic_energy": "O 54%, Na 26%, P 16%"}, {"frequency_cm-1": 192, "symmetry": "A1 (∥ c)", "relative_intensity": 3, "raman_active": true, "kinetic_energy": "O 65%, Na 29%"}, {"frequency_cm-1": 195, "symmetry": "B2 (∥ b)", "relative_intensity": 1, "raman_active": true, "kinetic_energy": "O 52%, Na 38%"}, {"frequency_cm-1": 198, "symmetry": "B2 (∥ b)", "relative_intensity": 0, "raman_active": true, "kinetic_energy": "O 64%, Na 26%"}, {"frequency_cm-1": 198, "symmetry": "A1 (∥ c)", "relative_intensity": 1, "raman_active": true, "kinetic_energy": "O 77%"}, {"frequency_cm-1": 201, "symmetry": "B1 (∥ a)", "relative_intensity": 4, "raman_active": true, "kinetic_energy": "Na 71%, O 22%"}, {"frequency_cm-1": 214, "symmetry": "B2 (∥ b)", "relative_intensity": 2, "raman_active": true, "kinetic_energy": "O 79%", "motion": "shifts H₂O groups"}, {"frequency_cm-1": 216, "symmetry": "B1 (∥ a)", "relative_intensity": 3, "raman_active": true, "kinetic_energy": "O 63%, Na 31%"}, {"frequency_cm-1": 217, "symmetry": "A2", "relative_intensity": null, "raman_active": true, "kinetic_energy": "Na 45%, O 40%"}, {"frequency_cm-1": 228, "symmetry": "A1 (∥ c)", "relative_intensity": 0, "raman_active": true, "kinetic_energy": "O 58%, Na 36%"}, {"frequency_cm-1": 235, "symmetry": "A1 (∥ c)", "relative_intensity": 0, "raman_active": true, "kinetic_energy": "O 75%, Na 18%"}, {"frequency_cm-1": 235, "symmetry": "B2 (∥ b)", "relative_intensity": 1, "raman_active": true, "kinetic_energy": "Na 77%, O 20%"}, {"frequency_cm-1": 263, "symmetry": "A1 (∥ c)", "relative_intensity": 3, "raman_active": true, "kinetic_energy": "O 50%, Na 48%"}, {"frequency_cm-1": 264, "symmetry": "B2 (∥ b)", "relative_intensity": 1, "raman_active": true, "kinetic_energy": "Na 50%, O 47%"}, {"frequency_cm-1": 282, "symmetry": "A2", "relative_intensity": null, "raman_active": true, "kinetic_energy": "O 96%", "motion": "bends P₄O₁₂ groups"}, {"frequency_cm-1": 299, "symmetry": "B1 (∥ a)", "relative_intensity": 0, "raman_active": true, "kinetic_energy": "O 94%", "motion": "bends P₄O₁₂ groups"}, {"frequency_cm-1": 308, "symmetry": "B2 (∥ b)", "relative_intensity": 0, "raman_active": true, "kinetic_energy": "O 91%", "motion": "bends P₄O₁₂ groups"}, {"frequency_cm-1": 336, "symmetry": "A1 (∥ c)", "relative_intensity": 0, "raman_active": true, "kinetic_energy": "O 85%", "motion": "bends P₄O₁₂ groups"}, {"frequency_cm-1": 355, "symmetry": "A1 (∥ c)", "relative_intensity": 0, "raman_active": true, "kinetic_energy": "O 82%", "motion": "bends P₄O₁₂ groups"}, {"frequency_cm-1": 357, "symmetry": "B1 (∥ a)", "relative_intensity": 3, "raman_active": true, "kinetic_energy": "O 90%", "motion": "bends P₄O₁₂ groups"}, {"frequency_cm-1": 357, "symmetry": "B2 (∥ b)", "relative_intensity": 0, "raman_active": true, "kinetic_energy": "O 89%", "motion": "bends P₄O₁₂ groups"}, {"frequency_cm-1": 369, "symmetry": "B2 (∥ b)", "relative_intensity": 3, "raman_active": true, "kinetic_energy": "O 81%, P 17%", "motion": "bends P₄O₁₂ groups"}, {"frequency_cm-1": 369, "symmetry": "B1 (∥ a)", "relative_intensity": 1, "raman_active": true, "kinetic_energy": "O 79%, P 17%", "motion": "bends P₄O₁₂ groups"}, {"frequency_cm-1": 404, "symmetry": "A2", "relative_intensity": null, "raman_active": true, "kinetic_energy": "O 67%, P 33%", "motion": "bends P₄O₁₂ groups"}, {"frequency_cm-1": 446, "symmetry": "A1 (∥ c)", "relative_intensity": 0, "raman_active": true, "kinetic_energy": "O 95%", "motion": "bends P₄O₁₂ groups"}, {"frequency_cm-1": 447, "symmetry": "A2", "relative_intensity": null, "raman_active": true, "kinetic_energy": "P 51%, O 39%", "motion": "bends P₄O₁₂ groups"}, {"frequency_cm-1": 472, "symmetry": "A2", "relative_intensity": null, "raman_active": true, "kinetic_energy": "O 57%, P 33%", "motion": "bends P₄O₁₂ groups"}, {"frequency_cm-1": 481, "symmetry": "B2 (∥ b)", "relative_intensity": 48, "raman_active": true, "kinetic_energy": "O 51%, P 30%, H 18%", "motion": "bends P₄O₁₂ groups"}, {"frequency_cm-1": 483, "symmetry": "B1 (∥ a)", "relative_intensity": 18, "raman_active": true, "kinetic_energy": "O 42%, H 30%, P 27%", "motion": "bends P₄O₁₂ groups"}, {"frequency_cm-1": 494, "symmetry": "A2", "relative_intensity": null, "raman_active": true, "kinetic_energy": "H 93%", "motion": "turns H₂O groups"}, {"frequency_cm-1": 535, "symmetry": "B1 (∥ a)", "relative_intensity": 14, "raman_active": true, "kinetic_energy": "H 75%, O 18%", "motion": "turns H₂O groups"}, {"frequency_cm-1": 538, "symmetry": "B2 (∥ b)", "relative_intensity": 0, "raman_active": true, "kinetic_energy": "O 81%, P 15%", "motion": "bends P₄O₁₂ groups"}, {"frequency_cm-1": 543, "symmetry": "A1 (∥ c)", "relative_intensity": 1, "raman_active": true, "kinetic_energy": "O 95%", "motion": "bends P₄O₁₂ groups"}, {"frequency_cm-1": 558, "symmetry": "B1 (∥ a)", "relative_intensity": 1, "raman_active": true, "kinetic_energy": "O 69%, P 25%", "motion": "bends P₄O₁₂ groups"}, {"frequency_cm-1": 573, "symmetry": "A1 (∥ c)", "relative_intensity": 8, "raman_active": true, "kinetic_energy": "H 56%, O 30%", "motion": "turns H₂O groups"}, {"frequency_cm-1": 577, "symmetry": "B1 (∥ a)", "relative_intensity": 10, "raman_active": true, "kinetic_energy": "H 95%", "motion": "turns H₂O groups"}, {"frequency_cm-1": 599, "symmetry": "A1 (∥ c)", "relative_intensity": 0, "raman_active": true, "kinetic_energy": "O 67%, P 21%", "motion": "bends P₄O₁₂ groups"}, {"frequency_cm-1": 605, "symmetry": "A2", "relative_intensity": null, "raman_active": true, "kinetic_energy": "H 91%", "motion": "turns H₂O groups"}, {"frequency_cm-1": 619, "symmetry": "B1 (∥ a)", "relative_intensity": 0, "raman_active": true, "kinetic_energy": "H 79%, O 17%", "motion": "turns H₂O groups"}, {"frequency_cm-1": 625, "symmetry": "B2 (∥ b)", "relative_intensity": 0, "raman_active": true, "kinetic_energy": "H 73%, O 20%", "motion": "turns H₂O groups"}, {"frequency_cm-1": 630, "symmetry": "A2", "relative_intensity": null, "raman_active": true, "kinetic_energy": "H 89%", "motion": "turns H₂O groups"}, {"frequency_cm-1": 659, "symmetry": "A2", "relative_intensity": null, "raman_active": true, "kinetic_energy": "H 98%", "motion": "turns H₂O groups"}, {"frequency_cm-1": 669, "symmetry": "A1 (∥ c)", "relative_intensity": 0, "raman_active": true, "kinetic_energy": "O 43%, P 31%, H 25%"}, {"frequency_cm-1": 686, "symmetry": "B2 (∥ b)", "relative_intensity": 2, "raman_active": true, "kinetic_energy": "P 59%, O 38%", "motion": "stretches P–O"}, {"frequency_cm-1": 696, "symmetry": "A1 (∥ c)", "relative_intensity": 12, "raman_active": true, "kinetic_energy": "H 67%, O 18%", "motion": "turns H₂O groups"}, {"frequency_cm-1": 697, "symmetry": "B1 (∥ a)", "relative_intensity": 4, "raman_active": true, "kinetic_energy": "H 93%", "motion": "turns H₂O groups"}, {"frequency_cm-1": 707, "symmetry": "B2 (∥ b)", "relative_intensity": 40, "raman_active": true, "kinetic_energy": "H 87%", "motion": "turns H₂O groups"}, {"frequency_cm-1": 717, "symmetry": "B1 (∥ a)", "relative_intensity": 5, "raman_active": true, "kinetic_energy": "P 46%, O 46%", "motion": "stretches P–O"}, {"frequency_cm-1": 809, "symmetry": "A1 (∥ c)", "relative_intensity": 4, "raman_active": true, "kinetic_energy": "P 53%, O 27%, H 20%", "motion": "stretches P–O"}, {"frequency_cm-1": 869, "symmetry": "A2", "relative_intensity": null, "raman_active": true, "kinetic_energy": "O 89%", "motion": "stretches P–O antisymmetrically"}, {"frequency_cm-1": 957, "symmetry": "B2 (∥ b)", "relative_intensity": 48, "raman_active": true, "kinetic_energy": "O 79%, P 18%", "motion": "stretches P–O"}, {"frequency_cm-1": 1006, "symmetry": "B1 (∥ a)", "relative_intensity": 81, "raman_active": true, "kinetic_energy": "O 80%, P 19%", "motion": "stretches P–O"}, {"frequency_cm-1": 1023, "symmetry": "A2", "relative_intensity": null, "raman_active": true, "kinetic_energy": "O 92%", "motion": "stretches P–O"}, {"frequency_cm-1": 1072, "symmetry": "A2", "relative_intensity": null, "raman_active": true, "kinetic_energy": "O 75%, P 25%", "motion": "stretches P–O"}, {"frequency_cm-1": 1101, "symmetry": "B1 (∥ a)", "relative_intensity": 10, "raman_active": true, "kinetic_energy": "O 78%, P 22%", "motion": "stretches P–O"}, {"frequency_cm-1": 1104, "symmetry": "B2 (∥ b)", "relative_intensity": 18, "raman_active": true, "kinetic_energy": "O 75%, P 24%", "motion": "stretches P–O symmetrically"}, {"frequency_cm-1": 1153, "symmetry": "A1 (∥ c)", "relative_intensity": 2, "raman_active": true, "kinetic_energy": "O 68%, P 32%", "motion": "stretches P–O symmetrically"}, {"frequency_cm-1": 1256, "symmetry": "A2", "relative_intensity": null, "raman_active": true, "kinetic_energy": "O 55%, P 45%", "motion": "stretches P–O antisymmetrically"}, {"frequency_cm-1": 1275, "symmetry": "B1 (∥ a)", "relative_intensity": 3, "raman_active": true, "kinetic_energy": "O 54%, P 46%", "motion": "stretches P–O antisymmetrically"}, {"frequency_cm-1": 1281, "symmetry": "B2 (∥ b)", "relative_intensity": 7, "raman_active": true, "kinetic_energy": "O 55%, P 45%", "motion": "stretches P–O antisymmetrically"}, {"frequency_cm-1": 1290, "symmetry": "A1 (∥ c)", "relative_intensity": 62, "raman_active": true, "kinetic_energy": "O 54%, P 46%", "motion": "stretches P–O antisymmetrically"}, {"frequency_cm-1": 1642, "symmetry": "A1 (∥ c)", "relative_intensity": 11, "raman_active": true, "kinetic_energy": "H 93%", "motion": "bends H₂O groups"}, {"frequency_cm-1": 1660, "symmetry": "B2 (∥ b)", "relative_intensity": 3, "raman_active": true, "kinetic_energy": "H 94%", "motion": "bends H₂O groups"}, {"frequency_cm-1": 1706, "symmetry": "B2 (∥ b)", "relative_intensity": 0, "raman_active": true, "kinetic_energy": "H 93%", "motion": "bends H₂O groups"}, {"frequency_cm-1": 1716, "symmetry": "A1 (∥ c)", "relative_intensity": 2, "raman_active": true, "kinetic_energy": "H 94%", "motion": "bends H₂O groups"}, {"frequency_cm-1": 3547, "symmetry": "B2 (∥ b)", "relative_intensity": 4, "raman_active": true, "kinetic_energy": "H 96%", "motion": "stretches O–H symmetrically"}, {"frequency_cm-1": 3551, "symmetry": "A1 (∥ c)", "relative_intensity": 41, "raman_active": true, "kinetic_energy": "H 96%", "motion": "stretches O–H symmetrically"}, {"frequency_cm-1": 3588, "symmetry": "A2", "relative_intensity": null, "raman_active": true, "kinetic_energy": "H 92%", "motion": "stretches O–H antisymmetrically"}, {"frequency_cm-1": 3588, "symmetry": "B1 (∥ a)", "relative_intensity": 30, "raman_active": true, "kinetic_energy": "H 92%", "motion": "stretches O–H antisymmetrically"}, {"frequency_cm-1": 3589, "symmetry": "A1 (∥ c)", "relative_intensity": 0, "raman_active": true, "kinetic_energy": "H 96%", "motion": "stretches O–H symmetrically"}, {"frequency_cm-1": 3597, "symmetry": "B2 (∥ b)", "relative_intensity": 28, "raman_active": true, "kinetic_energy": "H 96%", "motion": "stretches O–H symmetrically"}, {"frequency_cm-1": 3648, "symmetry": "B1 (∥ a)", "relative_intensity": 100, "raman_active": true, "kinetic_energy": "H 93%", "motion": "stretches O–H antisymmetrically"}, {"frequency_cm-1": 3649, "symmetry": "A2", "relative_intensity": null, "raman_active": true, "kinetic_energy": "H 92%", "motion": "stretches O–H antisymmetrically"}]}, "ground_state": {"method": "r²SCAN", "program": "dft", "energy_above_hull_meV_per_atom": 33, "magnetic_order": "none"}, "notes_on_the_results": {"notes": ["The second strongest line, at 1006 cm⁻¹, is 81% as strong as the strongest, so a small error could make them change places.", "The Born charges, as means over directions and each element's atoms, are 1.30 for Cs, 1.11 for Na, 0.51 for H, 3.20 for P and −1.34 for O. A line's dipole needn't follow from the mean Born charges, since their principal values run from 0.96 to 1.52 for Cs, from 0.25 to 0.89 for H and from −3.17 to −0.73 for O."]}, "run_times": {"this_property": ["r²SCAN DFPT Γ-point phonons, permittivity and Born charges with their ground state (32 atoms, 32 k-points, further k-points of its own for the field's response): 2.4 min on 16 vCPUs (Intel Xeon)."]}}